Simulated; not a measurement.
{"formula": "InSb", "space_group": "P6_3mc", "property": "point defect", "of": {"defect": "Ni on In's site"}, "method": {"name": "r²SCAN+rVV10 supercell at one k-point, searched from several starting structures in PBEsol, corrected for its size, and set against HSE06's band edges", "program": "VASP 6.6.1, with our DFT code for the band edges and the permittivity, and pydefect 0.10.1 for the correction", "known_error": "Twenty-nine levels of Ti to Cu, nearly all in tetrahedral semiconductors, were 0.2 eV from measured ones on average, but both in gaps of over 3.5 eV were 0.8 too high; formation energies were 0.5 eV off for Schottky and Frenkel pairs, nearly all in halides, and a like calculation of neutral oxygen vacancies was 0.8 eV off."}, "notes": ["Where Ni has a partly filled d or f shell, its levels are less sure, since r²SCAN misplaces such a shell.", "The remaining notes are on the crystal's structure and ground state.", "A real form can lie above another if it is made at high pressure or temperature. DFT can also misrank two forms, as r²SCAN puts rutile above anatase, and hcp Co above bcc.", "With spin–orbit coupling a gap in r²SCAN+rVV10 is usually too narrow, so it needn't be nearer the real one than the gap without."], "caution": "Some of these results are doubtful; see the notes after them.", "values": {"host_band_gap_eV": 0.37, "stable_charges": [0, -1], "further_charges_may_be_stable": true, "transition_levels": [{"charges": "0/-1", "above_valence_band_eV": null, "below_conduction_band_eV": null}], "formation_energy_with_fermi_level_at_valence_band_top_eV": {"+1": 2.14, "0": 1.82, "-1": 1.89, "-2": 2.51, "-3": 3.58}, "formation_energy_with_fermi_level_in_mid_gap_eV": 1.7, "growth_for_these_energies": {"favours_the_defect": "most", "chemical_potentials_from_elements_at_0_K_eV": {"Ni": -0.47, "In": -0.31}, "in_equilibrium_with": ["solid NiSb from the Materials Project"]}, "unpaired_electrons": {"0": 3, "-1": 2}}, "structure": {"cell": {"a": 4.597, "c": 7.575}, "sites": [["In", "2b", "1/3", "2/3", 0], ["Sb", "2b", "1/3", "2/3", 0.3737]], "relaxed_in": "r²SCAN+rVV10", "starting_structure": "a calculated one from the Materials Project"}, "ground_state": {"method": "r²SCAN+rVV10", "program": "our DFT code", "energy_above_hull_meV_per_atom": 9, "magnetic_order": "none"}, "notes_on_the_results": {"notes": ["Charges from +1 to −3 were calculated, in a supercell of 48 atoms whose images lie 11.9 Å apart. There, at one mean-value k-point, away from Γ, VASP relaxed 21 defect structures with PBEsol, and then, with r²SCAN+rVV10, the best at each charge that the defect held. A relaxation stops, often at its first step in the second functional, once it is predicted to gain under 4 meV more in the first or 8 meV in the second, and that gain is counted. One that runs out of steps may have up to 50 meV left. The size correction (after Kumagai and Oba) uses a static permittivity of 14.0 to 15.3 by axis, from our DFT code's perturbation theory with r²SCAN. That functional gives this crystal a direct gap of only 0.14 eV, so the permittivity is a rough one, from a coarse k-mesh that avoids the points of high symmetry.", "Aligned by the mean electrostatic potential, HSE06's valence-band top lies 0.12 eV below r²SCAN+rVV10's, and its conduction-band bottom 0.11 eV above r²SCAN+rVV10's, whose gap is 0.13 eV with the supercell's settings. Spin–orbit coupling is left out, and may narrow that gap by up to a few tenths of an eV. Unless it is said below, a deep level stays put while those edges move, so its depth changes by that edge's shift.", "It isn't clear whether one of its orbitals shifts with a band edge from r²SCAN to HSE06, which leaves its donor level and its acceptor level unsettled.", "At a charge of −1, with two unpaired electrons and 64% of the atoms' spin on one Ni, it has 4 Sb at 2.50 Å, where In had 4 Sb at 2.82 Å. At a charge of 0, with three unpaired electrons and 52% of the atoms' spin on one Ni, it has 4 Sb at 2.51 Å, where In had 4 Sb at 2.82 Å.", "These numbers aren't settled, and are only for information. Counted from the valence-band top, the runs put the level (0/−1) at 0.06 eV.", "At a charge of +1, where it isn't stable, the last carriers may be the band's own, which only so small a cell holds near the defect. Only the nearest neighbours are listed, so longer bonds may be left out.", "The remaining notes are on the crystal's structure and ground state.", "The crystal lies 9 meV per atom above another structure of this formula, a measured one (COD 9008853) in space group F-43m.", "In r²SCAN+rVV10, a gap as narrow as this crystal's is often half the real one, or less."]}, "run_times": {"this_property": ["Our DFT code, r²SCAN single point, 2 runs (4 atoms): 12 s (75 k-points) and 14 s (320 k-points) on 4 vCPUs (Intel Xeon).", "Our DFT code, r²SCAN single point with band energies, 3 runs (4 atoms, 196 k-points): from 5 s (bands at 4 k-points) to 25 s (bands at 90 k-points) on 4 vCPUs, summing to 43 s.", "Our DFT code, HSE06 single point (4 atoms, 144 k-points): 15 s on 16 vCPUs (AMD EPYC).", "Our DFT code, HSE06 single point with band energies, 2 runs (4 atoms, 144 k-points, bands at 3 k-points): 29 to 39 s each on 16 vCPUs.", "Our DFT code, r²SCAN DFPT permittivity and Born charges with their ground state (4 atoms, 75 k-points): 98 s on 4 vCPUs (AMD EPYC).", "Our DFT code, r²SCAN DFPT Γ-point phonons with their ground state (4 atoms, 75 k-points): 3.7 min on 4 vCPUs (AMD EPYC).", "pydefect, finite-size charge corrections, 22 runs: 2 to 3 s each on 4 vCPUs (AMD EPYC), summing to 50 s.", "Its runs, timed or not, include those on the perfect crystal, and any on an element, but not those behind its hull of competing phases."]}}